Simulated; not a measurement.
{"material": "amorphous Al₅₀Hf₅₀ oxynitride with 50% N", "nominal_atomic_percent": {"Al": 20.83, "Hf": 20.83, "N": 29.17, "O": 29.17}, "how_its_cells_were_made": "The learned potential PET-MAD-S 1.6 cooled 6 melts of about 96 atoms (starting temperature 4100 to 4500 K) at 89 to 99 K/ps, with its pressure corrected to DFT's, to 45% of their starting temperature, and then to 300 K in a few ps. VASP, in r²SCAN+rVV10 without spin, then relaxed each glass's atoms and volume at 0 K. Springs kept the hot anions from pairing. So fast a quench leaves more disorder than a real glass has, and the composition may really crystallise or unmix.", "cell": "Number 3 of 6. One cell's values scatter about the glass's.", "atoms_in_the_cell": {"Al": 20, "Hf": 20, "N": 28, "O": 28}, "structure": {"method": "A learned potential's quench, last relaxed in r²SCAN+rVV10 by our DFT code.", "cubic_cell_side_angstrom": 10.501, "positions_angstrom": {"Al": [[8.68, 0.09, 2.41], [3.91, 5.34, 5.3], [1.21, 3.66, 7.17], [8.95, 9.72, 7.07], [3.6, 1.53, 7.62], [3.34, 2.28, 3.89], [6.58, 0.72, 7.7], [0.4, 8.41, 5.25], [3.32, 5.44, 2.3], [6.22, 5.66, 7.29], [4.65, 7.69, 3.05], [4.48, 10.47, 10.1], [5.28, 2.92, 5.62], [6.87, 8.35, 8.77], [7.35, 8.02, 1.26], [7.82, 1.09, 4.98], [7.78, 3.35, 1.3], [8.31, 6.07, 10.26], [5.28, 3.32, 1.64], [9.82, 1.31, 8.62]], "Hf": [[5.19, 0.02, 3.27], [7.77, 5.84, 3.06], [0.2, 4.41, 9.89], [7.19, 8.45, 4.84], [2.17, 6.52, 7.65], [8.63, 3.99, 5.3], [9.12, 6.66, 7.05], [7.19, 0.73, 0.12], [0.28, 6.54, 2.03], [4.67, 8.62, 6.67], [10.28, 2.51, 2.81], [0.75, 5.56, 4.79], [7.27, 3.45, 9.01], [4.9, 5.87, 10.33], [2.69, 2.3, 0.73], [1.53, 9.59, 2.71], [2.51, 7.62, 0.09], [1.81, 10.21, 8.65], [0.78, 1.13, 5.55], [9.88, 8.85, 10.21]], "N": [[7.98, 1.49, 8.75], [6.56, 7.65, 2.87], [6.33, 2.64, 0.22], [2.16, 2.15, 6.69], [5.93, 10.02, 8.98], [8.07, 6.22, 5.07], [10.49, 0.22, 7.27], [8.3, 9.57, 0.88], [7.4, 10.4, 6.34], [8.63, 1.79, 1.66], [8.72, 8.53, 8.45], [0.54, 7.04, 6.44], [0.65, 7.49, 3.74], [5.18, 8.91, 4.81], [6.73, 7.12, 10.2], [8.83, 6.79, 1.39], [7.3, 10.4, 3.62], [9.47, 1.99, 4.79], [9.59, 4.51, 3.36], [3.84, 4.21, 0.99], [3.66, 6.77, 9.08], [10.27, 4.43, 6.28], [3.28, 1.39, 9.47], [6.4, 7.51, 7.13], [8.57, 4.24, 10.37], [3.93, 6.97, 1.39], [0.83, 8.39, 1.16], [6.65, 4.3, 2.4]], "O": [[10.33, 0.16, 2.96], [2.11, 0.67, 1.63], [4.55, 1.27, 4.75], [3.11, 9.44, 10.12], [3.39, 10.17, 7.32], [4.06, 3.71, 4.48], [0.12, 2.85, 8.57], [6.97, 2.65, 5.27], [0.11, 0.19, 9.85], [3.63, 9.23, 2.85], [9.64, 6.14, 9.05], [5.49, 0.0, 1.1], [5.28, 4.7, 6.22], [1.61, 2.18, 3.81], [1.72, 5.16, 2.98], [5.3, 2.0, 7.27], [5.75, 4.8, 8.81], [7.81, 4.79, 7.36], [9.18, 8.64, 5.66], [4.24, 1.98, 2.34], [1.67, 4.76, 8.48], [1.28, 8.26, 8.8], [3.6, 7.03, 6.28], [0.83, 3.13, 0.91], [4.1, 6.18, 3.79], [1.42, 9.82, 4.91], [1.25, 5.88, 0.35], [2.3, 4.97, 6.02]]}}, "density": {"method": "The volume that VASP's r²SCAN+rVV10 gave after the learned potential's quench.", "known_error": "It was 4% from the measured density (root mean square) in 45 oxide glasses and dense films.", "g_per_cm3": 7.1}, "thermal_conductivity": {"method": "Calculated by the harmonic theory of Allen and Feldman, in r²SCAN+rVV10 without spin, by our plane-wave PAW DFT code. That relaxed the cell's atoms again at its volume, to 0.003 eV/Å, and found its force constants by perturbation theory, at 500 eV and Γ. They were interpolated to 4×4×4 wavevectors, with the long-ranged forces of the Born charges. A mode's diffusivity sums its couplings to the others by the heat flux, and we gave that sum's delta function a Gaussian's standard deviation of 1.4 meV, which is four spacings of the lower half of the modes. The modes have Bose–Einstein statistics, and the structure is frozen at every temperature. Anharmonicity, the long free paths of sound waves, any electrons' heat and a film's interfaces are left out.", "known_error": "It usually reads low, and it failed its check on films. For about 55 bulk oxide glasses at room temperature, it gave a median 0.8 of the measured value, and 0.65 to 1.1 for eight in ten. About a quarter of those were measured as diffusivities, which we multiplied by our own heat capacities. For 19 oxide and nitride films the median was 0.8 too, but that range was 0.5 to 1.6, and it predicted the changes between one laboratory's films no better than assuming none. In–Zn and In–Ga–Zn oxides read 0.45 to 0.75, and no oxide of Hf or Zr could be checked. Other temperatures are nearly unchecked, and the cold values can be much lower still, as Si₃N₄'s was at 100 K.", "at_300_k_w_per_m_k": 0.801, "along_x_y_and_z_at_300_k_w_per_m_k": [0.782, 0.827, 0.796], "by_temperature_w_per_m_k": {"100 K": 0.339, "150 K": 0.498, "200 K": 0.627, "250 K": 0.727, "300 K": 0.801, "400 K": 0.899, "500 K": 0.955, "600 K": 0.989}}, "dielectric_response": {"method": "Perturbation theory in r²SCAN+rVV10 by our DFT code, on a shifted 2×2×2 mesh, with the ions' part from the harmonic modes at Γ. One soft mode can dominate that part in a cell.", "known_error": "These weren't themselves checked against measurements. In 356 oxide cells both constants were a median 2% above those of a method in VASP, whose static constant erred by about 25% against measured oxides. That one was 1.6 to 1.8 times too high for five of nine films with much La or Zr, and only 0.4 to 0.6 of the four highest measured constants, those of Nb₂O₅, SrTa₂O₆, LaLuO₃ and a bismuth borate.", "electronic_dielectric_constant": 4.91, "static_dielectric_constant": 18.9, "mean_born_charges_e": {"Al": 2.76, "Hf": 4.67, "N": -2.89, "O": -2.42}}, "run_times": ["r²SCAN+rVV10 relaxation, perturbation theory with a field and Allen–Feldman sums in our DFT code (96 atoms): 507 s on 16 vCPUs (AMD EPYC)."]}